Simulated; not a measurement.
{"formula": "BiScS3", "space_group": "R3c", "property": "barrier to an atom's migration", "of": {"atom": "S", "mechanism": "interstitial", "path": "the easiest"}, "method": {"name": "r²SCAN in a supercell, on paths from nudged elastic bands in the learned potential PET-MAD", "program": "The DFT code, with UPET 0.3.1 and ASE 3.30 for the paths", "known_error": "For insulators' own interstitials we have compared only four barriers with measurements, and plain r²SCAN was 0.2 to 0.4 eV too low for F in three fluorites, and 0.06 for Ag in AgBr."}, "notes": ["The barrier is the least energy, above the lowest form of one isolated interstitial, at which the hops that were found join into an endless path. The energy to make the interstitial, its binding to other defects, and zero-point motion are left out.", "The supercell has 80 atoms and repeats every 13.7 Å, with the crystal's lattice held. The supercell is neutral, but its interstitial may pass charge to the crystal's bands, and a real one may be charged.", "The potential's own figures, the hops' lengths and the size corrections come from structures that the learned potential PET-MAD relaxed and DFT didn't. The potential was trained on r²SCAN.", "Each energy has its own size correction, for the strain between the defect and its periodic copies, which the potential finds in a cell of 320 atoms.", "For such a defect a potential can be much farther from DFT than for a simple ion in a salt.", "The search follows a limited number of forms and hops, and can miss a lower path.", "Fixed settings of the search for hops, unless a run says otherwise: BFGS relaxes the defect's forms to 0.015 eV/Å or for 150 steps, whichever comes first. Each hop is first relaxed halfway along, in up to 5 of the roomiest ways past the atoms in between. Only hops that may bear on a barrier, and a few more, get a band, by one of those ways. Another way gets one only if its middle lies below that band's top, so a lower way can be missed. A band starts with 5 to 9 images between its ends, and has springs of 1 eV/Å² and the improved tangent. FIRE moves it to 0.3 eV/Å or for 25 steps, and then, with its top image climbing and looser limits for the others, to 0.04 eV/Å or for 80 steps. A band that passes a resting place is split there. A top image that hasn't settled is then moved on its own, by BFGS. A hop is given up if its ends relax to other places, if over 0.12 eV/Å is left on its top image, or if an atom jumps over 2.2 Å between images. In a larger cell BFGS relaxes each form and saddle to 0.01 eV/Å or for 110 steps, with a saddle kept from moving along its unstable mode, or along its band if none is found. It counts as lost there if its fastest atom's distance to one of its 4 nearest neighbours changes by over 0.3 Å. Any band still running 120 minutes into the search is stopped, and so is any relaxation at 180 minutes.", "Fixed settings of the denser bands in PET-MAD: up to 12 hops that still have no saddle, and may decide the easiest path or the barrier that was asked for, get such bands from two starts, and keep the lower. Those have 7 to 35 images between their ends, whatever number the run has set, and springs of 5 eV/Å². FIRE moves them whole for up to 250 steps, and only then do their top images climb, by BFGS. They are given up 220 minutes into the search, and in this potential the search's other two limits on time are 180 minutes longer than usual.", "Fixed settings of DFT's correction of a hop: it takes up to 10 quasi-Newton steps, which start from the potential's force constants and move no atom over 0.2 Å. They end once the next is predicted to change the energy by under 0.02 eV, or 0.06 after the last that is allowed, and that change is added. A saddle whose first forces reach 0.15 eV/Å (rms) is also tested by a step off it, if any step is left.", "The values leave out spin–orbit coupling.", "The remaining notes are on the crystal's structure and ground state.", "Without spin–orbit coupling, the gap in r²SCAN of a compound of Pb, Bi or Po can be far wider than the real one, as it is in PbTe and Bi₂Te₃.", "With spin–orbit coupling a gap in r²SCAN is usually too narrow, so it needn't be nearer the real one than the gap without."], "structure": {"cell": {"a": 6.83, "c": 17.834}, "sites": [["Bi", "6a", 0, 0, 0], ["Sc", "6a", 0, 0, 0.1996], ["S", "18b", 0.0614, 0.3481, 0.2727]], "relaxed_in": "r²SCAN", "starting_structure": "a calculated one, made by putting other elements into a structure from the Materials Project or the Crystallography Open Database and relaxing it with the learned potential PET-OMat"}, "values": {"barrier_eV": 0.45, "path_crosses_the_crystal": "along ⟨−1 1 1⟩, or along a like direction in a separate row", "hops_calculated_in_DFT": [{"between": "form A and form A", "atoms_move_by_Å": [1.88, 1.09, 1.05], "saddle_above_the_lowest_form_eV": 0.45}, {"between": "form A and form B", "only_turns_in_place": true, "atoms_move_by_Å": [1.08, 0.99], "saddle_above_the_lowest_form_eV": 0.53}, {"between": "form A and form B", "atoms_move_by_Å": [2.64, 1.05, 0.95], "saddle_above_the_lowest_form_eV": 0.53}], "neighbours_of_the_atom_that_moves_farthest": {"at_the_limiting_saddle": "1 Sc at 2.40 Å, 2 Bi at 2.99 to 3.10 Å and 2 S at 2.38 Å", "nearest_other_atom_there": "S at 3.32 Å", "nearest_Sc_there_had_they_not_moved": "2.29 Å"}, "size_correction_in_the_barrier_eV": 0.0, "by_the_learned_potential_alone": {"barrier_eV": 0.47, "energies_along_the_limiting_hop_without_size_correction_eV": [0.0, 0.06, 0.23, 0.47, 0.2, 0.04, 0.01], "limiting_hop_bows_by_Å": 0.1}}, "ground_state": {"method": "r²SCAN", "program": "dft", "energy_above_hull_meV_per_atom": 38, "magnetic_order": "none"}, "notes_on_the_results": {"notes": ["As the potential relaxes it, without DFT, the interstitial can rest in several forms. Form A is a pair of S atoms 2.07 Å apart, in place of one on a site of S. Form B, which is 0.46 eV higher, is a pair of S atoms 2.07 Å apart, in place of one on a site of S. Form C, which is 0.51 eV higher, is a pair of S atoms 2.04 Å apart, in place of one on a site of S.", "For the interstitial, DFT's energy is that of a structure which the potential relaxed and DFT didn't, since DFT's forces on it were already small.", "The interstitial and the saddle were both started with a spin, and ended with none.", "On the potential's interstitial and saddle, r²SCAN found forces of 0.05 eV/Å (rms). Relaxing the saddle in r²SCAN moved atoms by up to 0.09 Å. That took 1 step for the saddle.", "Of 26 candidate hops, the potential has a finished band for 13. The search dropped 4 of the 26 beforehand, for lying over about 5 eV halfway or for sliding to another resting place. With no correction for the cell's size, it has the limiting hop's top at 0.47 eV. The lowest hops that this calculation left to the potential are one from form A to form B, in which 3 atoms move together, by 2.91, 1.09 and 0.95 Å, with its top at 0.51 eV; one from form B to form C, of 1.60 Å, at 0.73 eV; one from form A to form B, in which 3 atoms move together, by 2.96, 1.09 and 0.95 Å, at 0.77 eV. Those with no finished band include one from form A to form C, in which 3 atoms move, by 1.83, 1.09 and 1.00 Å, whose roughly relaxed middle lies at 0.53 eV.", "Joining hops into one network in all three directions takes 0.53 eV, by a calculation that rests partly on structures which only the potential relaxed.", "In the supercell the potential has 0.47 eV for the saddle that limits its own easiest path, and on the same structures, with no atom moved, a second potential, PET-OMat, has 0.46 eV."]}, "run_times": {"this_property": ["The learned potential PET-MAD, relaxations and nudged elastic bands for an interstitial's hops, then single points of the smaller cell in PET-OMat (81 atoms, at least 13 paths, minima and saddles relaxed again with 321 atoms): 1.8 h on 16 vCPUs (AMD EPYC).", "The learned potential PET-MAD, finite-difference Hessian to precondition DFT's steps, 4 runs (81 atoms): 49 to 52 s each on 4 vCPUs (AMD EPYC), summing to 3.4 min.", "r²SCAN single point, 7 runs (81 atoms, 1 k-point, spin-polarised): 19 to 25 s each on 16 vCPUs (AMD EPYC), summing to 2.5 min.", "Together these used 29 vCPU-hours."]}}